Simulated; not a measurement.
{"formula": "KOsF6", "space_group": "R-3", "property": "infrared spectrum", "method": {"name": "r²SCAN, from the harmonic vibrations at Γ and the Born charges, with those charges from Berry phases, and with the electronic permittivity in HSE06", "program": "dft", "known_error": "In our tests of r²SCAN on 200 measured infrared and Raman lines of 41 crystals, half of the frequencies were within 1.6% and nine in ten within 7%, soft ones worst, but no intensity was compared with a measurement; none of those tests was on a magnet."}, "notes": ["In our tests HSE06's electronic permittivity was 5% below the measured one in MnO, and 7 to 25% below PBEsol+U's in four oxides.", "By symmetry, the optical modes are 3Ag + 3Eg, seen in Raman spectra alone; and 4Au + 4Eu, seen in infrared spectra alone.", "Only a few kinds of bond are examined in naming a mode's motion, so it may also stretch others.", "The lines are at their harmonic, transverse frequencies. Stability away from Γ wasn't calculated. Intensities are areas, averaged over directions and for a mole of the formula as it's written. A relative one has the largest as 100, and is null where symmetry forbids the line. Brackets give the direction of the field that is absorbed. Only the main shares of the kinetic energy are given.", "The values leave out spin–orbit coupling.", "The remaining notes are on the crystal's structure and ground state.", "With spin–orbit coupling a gap in r²SCAN is usually too narrow, so it needn't be nearer the real one than the gap without.", "The magnetic orders were compared without spin–orbit coupling, which is strong on Os, and can change which is lowest.", "r²SCAN can choose the wrong magnetic order, or give one to a crystal that really has none."], "caution": "The crystal's structure or ground state is in some doubt; see the notes after the results.", "structure": {"cell": {"a": 7.423, "c": 7.359}, "sites": [["K", "3a", 0, 0, 0], ["Os", "3b", 0, 0, 0.5], ["F", "18f", 0.0627, 0.2284, 0.6529]], "relaxed_in": "r²SCAN", "starting_structure": "a measured one from the Crystallography Open Database"}, "values": {"infrared_active_lines": 8, "strongest_line_cm-1": 610, "its_intensity_km_per_mol": 854, "total_intensity_km_per_mol": 1614, "highest_polar_longitudinal_frequency_cm-1": 681, "lines": [{"frequency_cm-1": 81, "symmetry": "Ag", "relative_intensity": null, "raman_active": true, "kinetic_energy": "F 100%", "motion": "turns OsF₆ groups"}, {"frequency_cm-1": 92, "symmetry": "Eu (⊥ c)", "relative_intensity": 12, "raman_active": false, "kinetic_energy": "K 88%"}, {"frequency_cm-1": 97, "symmetry": "Eg", "relative_intensity": null, "raman_active": true, "kinetic_energy": "F 100%", "motion": "turns OsF₆ groups"}, {"frequency_cm-1": 107, "symmetry": "Au (∥ c)", "relative_intensity": 8, "raman_active": false, "kinetic_energy": "K 88%"}, {"frequency_cm-1": 217, "symmetry": "Au (∥ c)", "relative_intensity": 0, "raman_active": false, "kinetic_energy": "F 100%", "motion": "bends OsF₆ groups"}, {"frequency_cm-1": 218, "symmetry": "Eu (⊥ c)", "relative_intensity": 0, "raman_active": false, "kinetic_energy": "F 98%", "motion": "bends OsF₆ groups"}, {"frequency_cm-1": 231, "symmetry": "Ag", "relative_intensity": null, "raman_active": true, "kinetic_energy": "F 100%", "motion": "bends OsF₆ groups"}, {"frequency_cm-1": 248, "symmetry": "Eu (⊥ c)", "relative_intensity": 10, "raman_active": false, "kinetic_energy": "F 81%, Os 19%", "motion": "bends OsF₆ groups"}, {"frequency_cm-1": 250, "symmetry": "Eg", "relative_intensity": null, "raman_active": true, "kinetic_energy": "F 100%", "motion": "bends OsF₆ groups"}, {"frequency_cm-1": 271, "symmetry": "Au (∥ c)", "relative_intensity": 5, "raman_active": false, "kinetic_energy": "F 78%, Os 21%", "motion": "bends OsF₆ groups"}, {"frequency_cm-1": 609, "symmetry": "Eg", "relative_intensity": null, "raman_active": true, "kinetic_energy": "F 100%", "motion": "stretches Os–F antisymmetrically"}, {"frequency_cm-1": 610, "symmetry": "Au (∥ c)", "relative_intensity": 54, "raman_active": false, "kinetic_energy": "F 82%, Os 18%", "motion": "stretches Os–F antisymmetrically"}, {"frequency_cm-1": 610, "symmetry": "Eu (⊥ c)", "relative_intensity": 100, "raman_active": false, "kinetic_energy": "F 83%, Os 17%", "motion": "stretches Os–F antisymmetrically"}, {"frequency_cm-1": 679, "symmetry": "Ag", "relative_intensity": null, "raman_active": true, "kinetic_energy": "F 100%", "motion": "stretches Os–F symmetrically"}]}, "ground_state": {"method": "r²SCAN", "program": "dft", "energy_above_hull_meV_per_atom": 0, "magnetic_order": "antiferromagnetic"}, "notes_on_the_results": {"notes": ["The Born charges, as means over directions and each element's atoms, are 1.30 for K, 4.34 for Os and −0.94 for F. A line's dipole needn't follow from the mean Born charges, since their principal values run from −1.84 to −0.48 for F.", "The remaining notes are on the crystal's structure and ground state.", "Without a U, the gap in r²SCAN of a compound with moments on an open d shell can be several times too narrow."]}, "run_times": {"this_property": ["r²SCAN finite-difference Γ-point phonons with their ground state (16 atoms, 4×4×4 k-mesh, spin-polarised): 70 s on 16 vCPUs (AMD EPYC).", "r²SCAN single point with Berry-phase polarisation, 9 runs (16 atoms, 5×5×5 k-mesh, spin-polarised): 8 to 26 s each on 16 vCPUs (AMD EPYC), summing to 3.0 min.", "HSE06 single point (16 atoms, 3×3×3 k-mesh, spin-polarised): 26 s on 16 vCPUs (AMD EPYC).", "HSE06 DFPT permittivity and Born charges with their ground state (16 atoms, 3×3×3 k-mesh, further k-points of its own for the field's response, spin-polarised): 92 s on 32 vCPUs (AMD EPYC).", "Together these used 2.0 vCPU-hours."]}}